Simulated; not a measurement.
{"defect": "interstitial Li", "place": "0.1 Å into the monoclinic HfO₂ from interface 2, monoclinic HfO₂(001) over amorphous SiO₂", "stack": "monoclinic HfO₂(001) on amorphous SiO₂", "series": ["an interstitial at one place by the interface (at atom O212) in a stack of monoclinic HfO₂(001) on amorphous SiO₂, by its element"], "model": "The clean cell has 267 atoms and is 11.5 × 11.6 Å in the plane. It repeats 13 Å of monoclinic HfO₂ and 14 Å of amorphous SiO₂, with no vacuum. The periodic stack has 13 Å of monoclinic HfO₂(001), at its own lattice, and 14 Å of amorphous SiO₂, with two abrupt interfaces and no hydrogen. The glass was melted and quenched between the crystal's faces, with springs to keep the crystal whole, on the learned potential NEP89, and then annealed on the learned potential PET-MAD, while a restraint kept the layers from polarising along the normal. This one was chosen from 8 that r²SCAN relaxed, by their energies, gaps, built-in fields and odd coordinations. r²SCAN aged it by keeping whichever of 377 local disturbances lowered it, and relaxed its atoms and its period. It is one model of many possible local structures.", "method": "Plane-wave PAW DFT in our DFT code, with waves that fade out about a cutoff of 510 eV and end at 561, the one k-point (¼, ¼, ¼) and 0.01 eV of Gaussian smearing. The meta-GGA r²SCAN and the screened hybrid HSE06 each relaxed all the atoms, at a fixed lattice. The learned potential PET-MAD, which knows no charge, relaxed 72 starts near this site and proposed 21 forms. Rough neutral single points, and then the relaxed states' orbitals, suggested which charges could be stable with the Fermi level between about -0.6 and 6.9 eV on HSE06's scale below. No charge past ±4 was tried, nor past ±2 in a cell that differs from the clean one only by an O atom or an added H. r²SCAN relaxed the likeliest forms, and some that were built by rule, with the charge +3, +2, +1, 0 or −1. In each charge that it held, it also relaxed any new form among the lowest two that another learned potential found from those forms and 32 or more distortions. That search had two rounds, whose starts and forms are counted together, repeats included. The second had more and other distortions, and handed up to twice as many forms to r²SCAN. HSE06 relaxed the lowest of them and further starts, with the charge +1, 0 or −1. Each charge's lowest state was then solved again, in every functional, with a free spin and a search for lower electronic states. A charge counts only if it stays at the defect. Its periodic images are removed by this study's own solution of Komsa and Pasquarello's model, with a Gaussian charge and a fitted dipole between layers of calculated permittivity, lined up at the far atoms. As a check, HSE06 relaxed each state again in a cell of twice the area, without that search. A layer's band edges are calculated apart, in the same functional on a k-mesh, and lined up by the potential at its inner atoms. They are the bulk material's, and lack a thin layer's confinement, though a monolayer's are those of the lone sheet. A crystal's have r²SCAN's shift from spin–orbit coupling, which nothing else has, and a glass's lie in the tails of its bands. No energy has vibrations or temperature.", "known_errors": "Against 10 measured levels of dangling bonds at Si and SiC under SiO₂, HSE06 was 0.58 eV off on average (28% of the gap). That failed our check, as it did no better between like cases than predicting no change. On Si its +1/0 levels were on average 0.31 eV too low (28%), and its 0/−1 levels 0.13 eV too high (12%). On SiC those of a C adatom over a second-layer C, which may not be the measured centre, were 2.01 eV too high (62%). Against 46 measured levels of main-group defects in bulk crystals, placed in the middle of such stacks' channels, HSE06 gave a value for 43, and was 0.13 eV off on average (7% of the gap). That missed our marks, but beat predicting no change between like cases. Against 24 measured levels of transition metals placed likewise, HSE06 was 0.18 eV off on average (13% of the gap). That passed our check. Against 9 measured levels in insulators, which are less surely assigned, HSE06 gave a value for 7, and was 0.54 eV off on average (8% of the insulator's calculated gap), mostly too low. That missed our marks, but beat predicting no change between like cases. Against 36 measured valence offsets at insulators, HSE06 was 0.73 eV off on average (36% of their size), mostly too low. That missed our marks, but beat predicting no change between like cases. HSE06's isotropic hyperfine couplings were a median of 22% from 9 measured ones. That missed our marks, but beat predicting no change between like cases. This stack's HSE06 barrier for holes from monoclinic HfO₂ into amorphous SiO₂, as a mean over its interfaces, is 0.44 eV (43%) under the median of 2 laboratories' measurements. A 4×4 k-mesh moved r²SCAN's formation energies of seven defects by up to 0.03 eV (about 1%) in a stack on Si that is 12 Å wide, and a Si vacancy's by 0.18 eV (about 5%) in one of 11 Å. The search for forms had one round unless the method says two, and it can miss a lower one, above all in a glass. After one round, a harder search put some charge over 0.1 eV lower in r²SCAN in 18 of 70 random defects, by 0.55 eV on average (19% of those formation energies) and up to 1.3. After two, a third round did so in 8 of 50 others, by 0.47 eV on average (23% of those formation energies) and up to 1.0. A state with fewer than two unpaired electrons had our DFT code's light search for lower electronic states, and its standard one lowered none of 180 such states. In 139 defects, VASP's r²SCAN levels on the same structures differed by 0.02 eV on average (0.8% of the first layer's HSE06 gap).", "notes": ["In HSE06's charge −1 the defect's rebonding has left Si187 short of a bond, about 4 Å away and 0.9 Å into the amorphous SiO₂ from interface 2, monoclinic HfO₂(001) over amorphous SiO₂. A carrier on such an atom counts as staying at the defect, but the place given and the model of the images don't follow it there. ", "In charge +1 it lies 4.3 Å into the amorphous SiO₂ from interface 2, monoclinic HfO₂(001) over amorphous SiO₂."], "conventions": "Edges, levels and orbitals count from each functional's own valence edge of monoclinic HfO₂, where that layer comes nearest to the defect. A formation energy has the Fermi level there, and exchanges atoms with bcc Li. A solid element has its r²SCAN structure, a dense k-mesh, and no spin unless it's Cr, Mn, Fe, Co or Ni. A hybrid's energy for a metal is a doubtful zero, as the program often warned there of an unstable state, and its search lowered Co and Ni by 0.1 to 0.3 eV an atom. Atoms keep their numbers in the clean stack. The near atoms' places count from the defect's centre, with z across the layers. Each is at its periodic image nearest that, so a bond may cross the cell's edge. An IAO charge is an atom's charge in our DFT code's intrinsic atomic orbitals. A distortion includes any shift of whole layers against each other, which so small a cell can exaggerate.", "band_edges_eV": {"HSE06": {"monoclinic HfO₂": {"valence": 0.0, "conduction": 5.68}, "amorphous SiO₂": {"valence": -0.61, "conduction": 6.86}}, "HISS": {"monoclinic HfO₂": {"valence": 0.0, "conduction": 6.51}, "amorphous SiO₂": {"valence": -0.67, "conduction": 7.87}}, "TASK": {"monoclinic HfO₂": {"valence": 0.0, "conduction": 5.51}, "amorphous SiO₂": {"valence": -0.54, "conduction": 7.95}}, "r²SCAN": {"monoclinic HfO₂": {"valence": 0.0, "conduction": 4.58}, "amorphous SiO₂": {"valence": -0.5, "conduction": 5.86}}, "G₀W₀ from HSE06, in the bulk crystal, on HSE06's scale, with no like correction to the defect's levels": {"known_error": "G₀W₀'s edges aren't shown to be better than the hybrids'. It has no vertex terms or vibrations, its gap of Si is 1.41 eV, or 26% over the 1.12 measured at room temperature, and a start from r²SCAN made seven crystals' gaps 6 to 15% narrower.", "monoclinic HfO₂": {"valence": -0.84, "conduction": 5.76}}}, "lowest held charges as the Fermi level rises through the gap of monoclinic HfO₂": {"HSE06": ["+1", "−1"], "HISS": ["+1", "−1"], "TASK": ["+1", "−1"], "r²SCAN": ["+1", "−1"]}, "charge_transition_levels": [{"charges": "+1/0", "eV": {"HSE06": 5.61, "HISS": 6.31, "TASK": 5.85, "r²SCAN": 4.77}, "against monoclinic HfO₂": {"in the gap": ["HSE06", "HISS"], "over the conduction edge": ["TASK", "r²SCAN"]}, "in_HSE06": {"both_charges_can_be_the_lowest": false, "mass_weighted_distortion_angstrom_root_u": 15.0, "note": "The two charges differ in their bonds, so the distortion and any relaxation energy include that rebonding, which may have a barrier.", "from the edges of monoclinic HfO₂, eV": {"over_valence": 5.61, "under_conduction": 0.07}, "from the edges of amorphous SiO₂, eV": {"over_valence": 6.22, "under_conduction": 1.25}, "at the fixed atoms of charge 0": {"vertical_level_eV": 4.08, "relaxation_energy_eV": 1.53}, "eV in a cell of twice the area": 5.59}}, {"charges": "+1/−1", "eV": {"HSE06": 5.26, "HISS": 5.98, "TASK": 5.18, "r²SCAN": 4.46}, "against monoclinic HfO₂": {"in the gap": ["HSE06", "HISS", "TASK", "r²SCAN"]}, "in_HSE06": {"both_charges_can_be_the_lowest": true, "mass_weighted_distortion_angstrom_root_u": 17.4, "note": "The two charges differ in their bonds, so the distortion and any relaxation energy include that rebonding, which may have a barrier.", "from the edges of monoclinic HfO₂, eV": {"over_valence": 5.26, "under_conduction": 0.43}, "from the edges of amorphous SiO₂, eV": {"over_valence": 5.87, "under_conduction": 1.6}, "eV in a cell of twice the area": 5.23}}, {"charges": "0/−1", "eV": {"HSE06": 4.9, "HISS": 5.65, "TASK": 4.5, "r²SCAN": 4.15}, "against monoclinic HfO₂": {"in the gap": ["HSE06", "HISS", "TASK", "r²SCAN"]}, "in_HSE06": {"both_charges_can_be_the_lowest": false, "mass_weighted_distortion_angstrom_root_u": 10.9, "note": "The two charges differ in their bonds, so the distortion and any relaxation energy include that rebonding, which may have a barrier.", "from the edges of monoclinic HfO₂, eV": {"over_valence": 4.9, "under_conduction": 0.78}, "from the edges of amorphous SiO₂, eV": {"over_valence": 5.52, "under_conduction": 1.96}, "at the fixed atoms of charge −1": {"vertical_level_eV": 2.59, "relaxation_energy_eV": 2.31}, "eV in a cell of twice the area": 4.88}}], "U = E(q+1) + E(q−1) − 2E(q), in eV, by q": {"0": {"HSE06": -0.71, "HISS": -0.66, "TASK": -1.34, "r²SCAN": -0.62}}, "charge_states": [{"charge": "+1", "formation_energy_eV": {"HSE06": -4.98, "HISS": -5.64, "r²SCAN": -4.3}, "in_HSE06": {"net_spin_moment_mu_B": 0, "atoms": [{"atom": "Li268", "bonds_angstrom": {"O238": 2.022, "O190": 2.106, "O206": 2.175}, "bond_angles_degrees": [73.5, 131.3, 153.5], "iao_charge": 0.86}], "new_bonds_angstrom": {"O190–Li268": 2.11, "O206–Li268": 2.18, "O238–Li268": 2.02}, "largest_move_of_a_host_atom_angstrom": {"within 5 Å": 0.29, "beyond": 0.11}, "included_correction_for_periodic_images_eV": 0.15, "near_atoms_angstrom": {"O212": [0.17, -1.96, 0.46], "O251": [-2.07, -0.21, -0.04], "O126": [1.01, 0.65, 1.7], "O203": [0.81, 1.95, -0.97], "O134": [1.5, -0.37, -1.79], "Si188": [0.6, 0.93, -2.14], "O262": [-0.92, 0.43, -2.38], "Hf8": [2.12, -1.06, 1.35], "Si181": [-2.27, 0.09, -1.62], "Hf4": [0.95, 2.53, 0.9], "O137": [-1.46, 2.46, 0.13], "Hf5": [-1.82, -2.03, 1.18], "O112": [-1.7, -0.48, 2.48], "Hf10": [-2.48, 1.33, 1.53], "Si187": [0.17, -3.17, -0.68], "Si164": [2.19, -1.82, -1.78], "O238": [-2.74, -1.33, -2.35], "Li268": [-2.44, -1.63, -4.33], "O190": [-1.48, -3.18, -5.37], "O206": [-2.92, -1.35, -6.43]}}, "change of HSE06's formation energy in a cell of twice the area, eV": 0.03, "higher_forms_without_the_electronic_search": {"r²SCAN": [{"eV_higher": 0.32, "net_spin_moment_mu_B": 0, "new_bonds_angstrom": {"O126–Li268": 1.94, "O134–Li268": 2.25, "O203–Li268": 2.2, "O212–Li268": 1.96, "O251–Li268": 1.96}}, {"eV_higher": 1.88, "net_spin_moment_mu_B": 0, "new_bonds_angstrom": {"Hf8–O134": 2.18, "O126–Li268": 2.13, "O134–Li268": 1.76, "O144–Si188": 1.84, "O203–Li268": 2.07, "O251–Li268": 2.02}, "broken_bonds_angstrom": {"O134–Si188": 3.53}}]}}, {"charge": "0", "formation_energy_eV": {"HSE06": 0.63, "HISS": 0.67, "r²SCAN": 0.47}, "in_HSE06": {"net_spin_moment_mu_B": 1, "atoms": [{"atom": "Li268", "bonds_angstrom": {"O212": 1.927, "O251": 1.929, "O126": 1.934, "O203": 2.116, "O134": 2.313}, "iao_charge": 0.76}, {"atom": "Hf10", "bonds_angstrom": {"O96": 2.096, "O127": 2.102, "O137": 2.126, "O101": 2.204, "O193": 2.212, "O112": 2.214, "O251": 2.25}, "iao_charge": 1.4, "iao_charge_in_the_clean_stack": 1.57}, {"atom": "Hf5", "bonds_angstrom": {"O112": 2.041, "O128": 2.085, "O223": 2.115, "O110": 2.13, "O212": 2.216, "O251": 2.247, "O239": 2.494}, "iao_charge": 1.38, "iao_charge_in_the_clean_stack": 1.58}], "new_bonds_angstrom": {"O126–Li268": 1.93, "O134–Li268": 2.31, "O203–Li268": 2.12, "O212–Li268": 1.93, "O251–Li268": 1.93}, "largest_move_of_a_host_atom_angstrom": {"within 5 Å": 0.25, "beyond": 0.1}, "hirshfeld_spins": {"Hf10": 0.29, "Hf5": 0.29, "Hf16": 0.07, "O112": 0.05}, "hyperfine_couplings_MHz": [{"atom": "Hf10", "isotope": "Hf-177", "isotropic": -20.3, "principal_values": [-30.4, -26.3, -4.4]}, {"atom": "Hf5", "isotope": "Hf-177", "isotropic": -16.7, "principal_values": [-27.6, -23.5, 1.1]}, {"atom": "O112", "isotope": "O-17", "isotropic": -4.0, "principal_values": [-17.0, 2.0, 3.1]}, {"atom": "O110", "isotope": "O-17", "isotropic": -3.6, "principal_values": [-12.2, 0.4, 1.0]}], "localised_orbitals": [{"eV": 4.55, "spin": "up", "filling": 1.0, "share_on_the_near_atoms": 0.63, "largest_shares": {"Hf10": 0.22, "Hf5": 0.22, "O112": 0.09, "O96": 0.05}}], "included_correction_for_periodic_images_eV": 0.0, "near_atoms_angstrom": {"Li268": [0.0, 0.0, 0.0], "O212": [0.13, -1.87, 0.43], "O251": [-1.92, -0.13, -0.13], "O126": [0.95, 0.57, 1.58], "O203": [0.66, 1.81, -0.88], "O134": [1.45, -0.35, -1.77], "Si188": [0.57, 0.97, -2.2], "O262": [-0.92, 0.42, -2.5], "Hf8": [2.23, -1.06, 1.4], "Si181": [-2.27, 0.12, -1.72], "Hf4": [0.81, 2.57, 0.98], "O137": [-1.5, 2.49, 0.18], "Hf5": [-1.95, -1.97, 1.16], "O112": [-1.58, -0.5, 2.52], "Si187": [0.1, -3.12, -0.68], "Hf10": [-2.55, 1.24, 1.54], "Si164": [2.16, -1.8, -1.76], "O101": [-0.85, 2.03, 2.71], "O239": [-1.54, -3.14, -1.0], "O223": [-3.68, -2.38, 0.01], "O128": [-1.46, -3.92, 1.72], "O193": [-4.43, 1.04, 0.4], "O110": [-3.31, -2.55, 2.7], "O96": [-3.71, 0.9, 3.25], "O127": [-3.51, 3.06, 1.92]}}, "change of HSE06's formation energy in a cell of twice the area, eV": 0.01, "higher_forms_without_the_electronic_search": {"r²SCAN": [{"eV_higher": 0.09, "net_spin_moment_mu_B": 1, "new_bonds_angstrom": {"O126–Li268": 1.94, "O134–Li268": 2.27, "O203–Li268": 2.24, "O212–Li268": 1.94, "O251–Li268": 1.94}}]}}, {"charge": "−1", "formation_energy_eV": {"HSE06": 5.54, "HISS": 6.32, "r²SCAN": 4.62}, "in_HSE06": {"net_spin_moment_mu_B": 0, "atoms": [{"atom": "Li268", "bonds_angstrom": {"O212": 1.858, "O251": 1.983, "O203": 2.036, "O126": 2.064, "O134": 2.36}, "iao_charge": 0.75}, {"atom": "Hf5", "bonds_angstrom": {"O212": 1.992, "O128": 2.021, "O223": 2.176, "O112": 2.183, "O251": 2.267, "O110": 2.288, "Si187": 2.731}, "iao_charge": 1.32, "iao_charge_in_the_clean_stack": 1.58}, {"atom": "O239", "bonds_angstrom": {"Si159": 1.64, "Si187": 1.688}, "bond_angles_degrees": [109.8], "iao_charge": -0.92, "iao_charge_in_the_clean_stack": -0.89}, {"atom": "Si187", "bonds_angstrom": {"O216": 1.679, "O239": 1.688, "O243": 1.697, "Hf5": 2.731}, "bond_angles_degrees": [98.7, 99.9, 100.7, 106.4, 116.9, 135.4], "iao_charge": 1.15, "iao_charge_in_the_clean_stack": 1.75}, {"atom": "O212", "bonds_angstrom": {"Li268": 1.858, "Hf8": 1.977, "Hf5": 1.992}, "bond_angles_degrees": [92.6, 95.7, 162.7], "iao_charge": -0.81, "iao_charge_in_the_clean_stack": -0.87}], "new_bonds_angstrom": {"O126–Li268": 2.06, "O134–Li268": 2.36, "O203–Li268": 2.04, "O212–Li268": 1.86, "O251–Li268": 1.98}, "broken_bonds_angstrom": {"Hf5–O239": 3.42, "Si187–O212": 2.74}, "largest_move_of_a_host_atom_angstrom": {"within 5 Å": 1.09, "beyond": 0.31}, "localised_orbitals": [{"eV": 3.23, "spin": "both", "filling": 1.0, "share_on_the_near_atoms": 0.32, "largest_shares": {"Si187": 0.35, "Hf5": 0.16, "O239": 0.12, "O212": 0.11}}], "included_correction_for_periodic_images_eV": 0.08, "near_atoms_angstrom": {"Li268": [0.01, 0.1, 0.15], "O212": [0.32, -1.53, 0.99], "O251": [-1.94, -0.13, -0.04], "O203": [0.7, 1.74, -0.84], "O134": [1.29, -0.46, -1.75], "O126": [1.08, 0.8, 1.78], "Si188": [0.51, 0.9, -2.16], "O262": [-1.02, 0.52, -2.45], "Hf8": [2.18, -1.05, 1.46], "Hf5": [-1.6, -2.05, 1.12], "Si181": [-2.3, 0.01, -1.65], "O137": [-1.51, 2.49, 0.14], "Hf4": [1.02, 2.65, 0.91], "O112": [-1.68, -0.38, 2.52], "Hf10": [-2.49, 1.36, 1.55], "Si164": [1.97, -1.94, -1.74], "Si187": [-0.35, -3.37, -0.93], "O216": [0.76, -2.95, -2.12], "O223": [-3.39, -2.58, 0.0], "Si159": [-2.95, -2.86, -1.57], "O243": [0.54, -4.5, -0.04], "O128": [-1.4, -3.96, 1.74], "O239": [-1.72, -3.94, -1.74], "O110": [-3.22, -2.48, 2.67]}}, "change of HSE06's formation energy in a cell of twice the area, eV": -0.02, "higher_forms_without_the_electronic_search": {"r²SCAN": [{"eV_higher": 0.54, "net_spin_moment_mu_B": 0, "new_bonds_angstrom": {"O126–Li268": 1.93, "O203–Li268": 2.13, "O212–Li268": 1.9, "O251–Li268": 1.93}}]}}], "charges_tried_and_not_held": {"r²SCAN": {"+3": "the charge or a change of bonds went elsewhere in the stack", "+2": "a hole lay in the stack's own filled states, wholly or in part"}}, "agreement_of_the_functionals": {"formation_energies_of_one_sign": "3 of 3"}, "run_times": ["r²SCAN relaxation in our DFT code (267 atoms): 128 s on 16 vCPUs (AMD EPYC).", "search of the defect's forms with the learned potential PET-MAD, 2 runs (268 atoms): 329 to 432 s each on 16 vCPUs (AMD EPYC).", "r²SCAN single point with a search for lower states in our DFT code (267 atoms): 174 s on 32 vCPUs (AMD EPYC).", "r²SCAN rough single points on the proposed forms in our DFT code, 4 runs (268 atoms): 188 to 312 s each on 16 vCPUs (AMD EPYC 9755, Intel Xeon 6975P-C).", "r²SCAN relaxation in our DFT code, 13 runs (267 to 268 atoms): 14 to 52 s each on one H100.", "relaxations with a learned potential, and not DFT, 6 runs (268 atoms): 8 to 20 s each on one shared H100.", "r²SCAN single point with a search for lower states in our DFT code, 5 runs (268 atoms): 18 to 40 s each on one H100.", "HSE06 relaxation in our DFT code (267 atoms): 445 s on 32 vCPUs (AMD EPYC).", "HSE06 single point with a search for lower states in our DFT code (267 atoms): 61 s on one H200.", "HSE06 relaxation in our DFT code, 7 runs (268 to 535 atoms): 21 to 154 s each on one H100.", "HSE06 single point with a search for lower states in our DFT code, 5 runs (268 atoms): 63 to 75 s each on one H100.", "HISS single point with a search for lower states in our DFT code, 3 runs (268 atoms): 84 to 96 s each on one H100.", "HISS single point with a search for lower states in our DFT code (267 atoms): 89 s on one H200.", "TASK single point with a search for lower states in our DFT code, 3 runs (268 atoms): 23 to 27 s each on one H100.", "TASK single point with a search for lower states in our DFT code (267 atoms): 20 s on one H200."]}